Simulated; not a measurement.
{"formula": "K3RuCl6", "space_group": "P2_1/c", "property": "orbital make-up of the electronic states", "method": {"name": "r²SCAN+rVV10, with Löwdin's projections of the states", "program": "our DFT code", "known_error": "In our tests on 61 crystals, our DFT code and VASP agreed within 0.05 eV on a centre and 1 point on a share nine times in ten, but another choice of orbitals often changes a share by 10 to 60% of itself, and typically moves a centre by 0.1 eV, or by 0.3 for an early metal's d and 0.7 for a metal's p."}, "notes": ["Our DFT code projects the states on free atoms' orbitals, made orthogonal by Löwdin's method, and our own script averages over energy, so counts and shares are approximate.", "A shell's centre is the mean energy of the middle 80% of its filled states, over all its element's atoms, and its marks are the means around their 10% and 90% points. Its count includes its share of the bonds, so a formally empty shell has one too.", "Energies are from the valence-band top, and states are counted down to −12 eV, or −17 for K 3p and Cl 3p. A shell may have gaps between its marks, so its centre is a mean and needn't be a level. Weight in a distant band can pull a mark far out, and the centre too.", "The shares of the highest filled and the lowest empty state are means over any states that are degenerate with them. Those within 0.3 eV can differ, since a flatter band nearby can outweigh that state.", "The rest of the states lies in shells that aren't named, such as most elements' outer s, or in no orbital, as between the atoms. Most metals' empty p shells aren't projected on, so their neighbours' counts and shares take in part of that weight.", "The remaining notes are on the crystal's structure and ground state.", "Without a U, the gap in r²SCAN+rVV10 of a compound with moments on an open d shell can be several times too narrow.", "r²SCAN+rVV10 can choose the wrong magnetic order, or give one to a crystal that really has none."], "caution": "The crystal's structure or ground state is in some doubt; see the notes after the results.", "structure": {"cell": {"a": 6.931, "b": 7.565, "c": 12.336, "beta": 123.46}, "sites": [["K", "2a", 0, 0, 0], ["K", "4e", 0.2884, 0.0865, 0.7565], ["Ru", "2d", 0.5, 0, 0.5], ["Cl", "4e", 0.1807, 0.0237, 0.2814], ["Cl", "4e", 0.2657, 0.6612, 0.0514], ["Cl", "4e", 0.4009, 0.2262, 0.0528]], "relaxed_in": "r²SCAN+rVV10", "starting_structure": "a calculated one from the Alexandria database"}, "values": {"filled_shells": {"K 3p": {"electrons_per_atom": 6.0, "centre_eV": -13.05, "lower_mark_eV": -13.1, "upper_mark_eV": -13.0}, "Ru 4d": {"electrons_per_atom": 6.5, "centre_eV": -2.38, "lower_mark_eV": -4.8, "upper_mark_eV": -0.1}, "Cl 3p": {"electrons_per_atom": 5.6, "centre_eV": -3.15, "lower_mark_eV": -4.7, "upper_mark_eV": -1.9}}, "shares_within_0.3_eV_of_the_valence_band_top_percent": {"Ru 4d": 72, "Cl 3p": 25, "the rest": 3}, "shares_within_0.3_eV_of_the_conduction_band_bottom_percent": {"Ru 4d": 79, "Cl 3p": 18, "the rest": 3}, "shares_of_the_highest_filled_state_percent": {"Ru 4d": 70, "Cl 3p": 28, "the rest": 1}, "shares_of_the_lowest_empty_state_percent": {"Ru 4d": 80, "Cl 3p": 16, "the rest": 4}, "other_spins_edge_below_the_valence_band_top_eV": 0.37, "other_spins_edge_above_the_conduction_band_bottom_eV": 1.26, "top_and_bottom_have_opposite_spins": false}, "ground_state": {"method": "r²SCAN+rVV10", "program": "our DFT code", "energy_above_hull_meV_per_atom": 23, "magnetic_order": "ferromagnetic", "kind_of_order_is_decided_in_this_method": false}, "notes_on_the_results": {"notes": ["The highest energy at which K 3p holds most of the states is −12.88 eV, and the next band begins 7.60 eV above that.", "The remaining notes are on the crystal's structure and ground state.", "The magnetic order is undecided, since the lowest states are too close to rank with confidence.", "The gap depends on the order: in r²SCAN+rVV10 and on the same k-points, another state, with opposed spins and no net moment, has a gap that is 0.07 eV wider.", "The ground state leaves out spin–orbit coupling, which is strong on Ru, and can change or remove the moments, and with them the order and any gap."]}, "run_times": {"this_property": ["Our DFT code, r²SCAN+rVV10 single point with density of states (20 atoms, 60 k-points, 384-point k-mesh for the density of states, spin-polarised): 4.2 min on 16 vCPUs (Intel Xeon)."]}}